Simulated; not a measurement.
{"formula": "YIr2O6", "space_group": "P-31m", "property": "electric field gradients and quadrupole couplings", "method": {"name": "r²SCAN", "program": "dft", "known_error": "These runs use the DFT code's usual PAW data, as the ground state did."}, "notes": ["The gradients are for atoms at rest. Vzz is the tensor's principal value of largest size. A coupling is the size of eQVzz/h, for the isotope's tabulated quadrupole moment Q (Stone, IAEA, INDC(NDS)-0833, 2021).", "Spin–orbit coupling is left out, which can move the gradients at and beside Ir. In our tests it moved some heavy elements' by next to nothing, and Bi's in Bi₂Se₃ by over half.", "The gradients are those of the magnetic state, whose order, uneven filling of the orbitals or slight distortion can give a site a gradient or an asymmetry that the structure's symmetry forbids. Where it makes a site's atoms differ, the largest is given. An NQR line leaves out the hyperfine field of that order, which would split it.", "The gradient at Ir depends on how its open d shell is filled, which spin–orbit coupling, left out here, can change. In our tests on four salts of Fe with nearly degenerate d orbitals, the splittings were mostly 1.6 to 3 times too large.", "The remaining notes are on the crystal's structure and ground state.", "The magnetic orders were compared without spin–orbit coupling, which is strong on Ir, and can change which is lowest.", "r²SCAN can choose the wrong magnetic order, or give one to a crystal that really has none."], "caution": "The crystal's structure or ground state is in some doubt; see the notes after the results.", "structure": {"cell": {"a": 5.205, "c": 4.779}, "sites": [["Y", "1a", 0, 0, 0], ["Ir", "2d", "1/3", "2/3", 0.5], ["O", "6k", 0.3583, 0, 0.2785]], "relaxed_in": "r²SCAN", "starting_structure": "a calculated one from the Alexandria database"}, "values": {"sites": {"Y": {"Vzz_1e21_V_per_m2": -0.9, "asymmetry": 0.0}, "Ir": {"Vzz_1e21_V_per_m2": 5.53, "asymmetry": 0.0, "Vzz_axis": "along c", "isotope": "191Ir", "quadrupole_coupling_size_MHz": 109, "highest_NQR_line_MHz": 54.5}, "O": {"Vzz_1e21_V_per_m2": -6.7, "asymmetry": 0.72, "isotope": "17O", "quadrupole_coupling_size_MHz": 4.15, "highest_NQR_line_MHz": 1.15}}}, "ground_state": {"method": "r²SCAN", "program": "dft", "energy_above_hull_meV_per_atom": 70, "magnetic_order": "antiferromagnetic"}, "notes_on_the_results": {"notes": ["By Löwdin's projections in the DFT code, Ir's d orbitals hold 6.91 electrons, and dxy + dx²−y² − (dxz + dyz)/2 − dz² is −0.06, with z along the axis of Vzz. These counts move charge from anions to cations, so they compare only between sites with like neighbours, and to about 0.03 electron. A positive imbalance makes Vzz more positive, but uneven p orbitals, which aren't counted, often outweigh it.", "The gradient at Ir is less sure than the known error says.", "The remaining notes are on the crystal's structure and ground state.", "Without a U, the gap in r²SCAN of a compound with moments on an open d shell can be several times too narrow."]}, "run_times": {"this_property": ["r²SCAN single point with electric field gradients (18 atoms, 600 k-points, spin-polarised): 1.8 min on 4 vCPUs (Intel Xeon).", "r²SCAN single point (18 atoms, 600 k-points, spin-polarised): 24 s on 16 vCPUs (AMD EPYC).", "Together these used 13 vCPU-minutes."]}}